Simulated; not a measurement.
{"formula": "Ca6In5Ge", "space_group": "Cmmm", "property": "relaxed structure and formation energy", "method": {"name": "r²SCAN", "program": "dft", "known_error": "On alloys and other crystals with few anions or none in our tests, it missed measured formation enthalpies by 0.05 eV per atom and volumes by 1.5% on average. Its competing phases and elements may have used any of our builds. Put on one zero, their energies agreed within 0.13 meV per atom in nine of ten, but about one magnetic run in fifty ended in another state."}, "notes": ["A learned potential took the relaxation's first steps, and DFT finished it. No distortion of lower symmetry was looked for, except any that an order of spins or orbitals brings, so the crystal may be unstable against one.", "The hull is built from a list of measured and predicted phases of these elements, in the same method. Most of those were relaxed by a learned potential and then loosely by DFT, which in a few left the potential's cell as it was.", "The states at the Fermi level are averaged over about 0.1 eV.", "A label such as Ca1 counts that element's sites, in the structure's order.", "The formation energy is relative to fcc Ca, tetragonal In and diamond Ge.", "Our list of phases has no other structure of this formula, so none was compared."], "values": {"formation_energy_eV_per_atom": -0.573, "energy_above_hull_meV_per_atom": 49, "cohesive_energy_eV_per_atom": 2.94, "band_gap_eV": 0.0, "states_at_fermi_level_per_eV_per_atom": 0.4, "unenhanced_sommerfeld_coefficient_mJ_per_K2_per_mol_of_atoms": 0.93, "density_g_per_cm3": 4.48, "volume_Å3_per_atom": 27.39, "magnetic_order": "none", "dimensions_of_bonding": 3, "is_polar": false, "nearest_neighbours_Å": {"Ca–Ge": 3.16, "Ca–In": 3.2}, "neighbours": {"Ca1": "2 Ge at 3.22 Å, 6 In (2 at 3.34, 2 at 3.44 and 2 at 3.45 Å) and 6 Ca (1 at 3.48, 4 at 3.74 and 1 at 3.90 Å)", "Ca2": "1 Ge at 3.16 Å, 7 In at 3.20 to 3.37 Å and 4 Ca (1 at 3.61, 2 at 3.74 and 1 at 3.77 Å)", "In1": "8 Ca (4 at 3.20 and 4 at 3.34 Å)", "In2": "8 Ca (4 at 3.31, 2 at 3.37 and 2 at 3.45 Å) and 4 In (2 at 3.70 and 2 at 3.71 Å)", "In3": "8 Ca (2 at 3.22, 4 at 3.28 and 2 at 3.44 Å) and 4 In (2 at 3.54 and 2 at 3.70 Å)", "Ge": "8 Ca (4 at 3.16 and 4 at 3.22 Å)"}, "shortest_distances_of_other_pairs_Å": {"In–Ge": 3.69}, "lowest_mixture_of_other_formulas": [{"formula": "CaIn", "space_group": "I4/mmm", "share_of_atoms": 0.5, "formation_energy_eV_per_atom": -0.586, "structure_is_from": "the Materials Project"}, {"formula": "Ca2Ge", "space_group": "Pnma", "share_of_atoms": 0.25, "formation_energy_eV_per_atom": -0.723, "structure_is_from": "the Materials Project"}, {"formula": "CaIn2", "space_group": "P6_3/mmc", "share_of_atoms": 0.25, "formation_energy_eV_per_atom": -0.594, "structure_is_from": "the Materials Project"}], "energy_above_that_mixture_meV_per_atom": 49}, "structure": {"cell": {"a": 5.413, "b": 16.436, "c": 7.388}, "sites": [["Ca", "4k", 0, 0, 0.2642], ["Ca", "8n", 0, 0.3426, 0.2554], ["In", "2b", 0.5, 0, 0], ["In", "4i", 0, 0.1728, 0], ["In", "4j", 0, 0.1807, 0.5], ["Ge", "2c", 0.5, 0, 0.5]], "relaxed_in": "r²SCAN", "before_relaxation": {"source": "a calculated one from the Alexandria database", "space_group": "Cmmm", "cell": {"a": 5.39, "b": 16.256, "c": 7.651}, "sites": [["Ca", "4k", 0, 0, 0.2644], ["Ca", "8n", 0, 0.3403, 0.2548], ["In", "2b", 0.5, 0, 0], ["In", "4i", 0, 0.1703, 0], ["In", "4j", 0, 0.1769, 0.5], ["Ge", "2c", 0.5, 0, 0.5]]}}, "notes_on_the_results": {"notes": ["No moments survive from a start with parallel spins."]}, "run_times": {"relaxation_and_ground_state": ["The learned potential PET-MAD, first guess at the structure, which DFT may not use (12 atoms): 11 s on 4 vCPUs (Intel Xeon).", "r²SCAN single point, 3 runs (12 atoms): from 11 s (120 k-points, light settings) to 19 s (120 k-points, spin-polarised, light settings) on 4 vCPUs (AMD EPYC), summing to 46 s.", "r²SCAN single point (12 atoms, 270 k-points): 12 s on 16 vCPUs (AMD EPYC).", "r²SCAN relaxation (12 atoms, 144 k-points, 6 steps): 16 s on 16 vCPUs (AMD EPYC).", "r²SCAN single point with band energies (12 atoms, 144 k-points, bands at 116 k-points): 19 s on 16 vCPUs (AMD EPYC).", "Together these used 16 vCPU-minutes."]}}